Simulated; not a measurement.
{"formula": "Bi2OSF2", "space_group": "Pmc2_1", "property": "refractive index and optical absorption", "method": {"name": "r²SCAN+rVV10 by independent particles, moved to HSE06's gap, without excitons, local fields, phonons or spin–orbit coupling", "program": "dft", "known_error": "In our tests on 54 crystals with direct gaps over 1.2 eV, it missed the refractive index measured below the gap by 3% on average, while Abbe numbers were about a quarter too high, and absorption near the edge was often only half the measured."}, "notes": ["If p, d or f levels of Bi form a band edge, spin–orbit coupling mixes them, which can brighten a weak or forbidden transition, though not one that parity forbids, and can shrink the spread between polarisations.", "The onsets share the error of HSE06's gap. In our tests on 56 compounds of Tl, Pb or Bi, HSE06 without spin–orbit coupling missed the measured gap by 0.5 eV on average, and was usually too wide.", "Coordinates of k are in the reciprocal axes of the conventional cell.", "The remaining notes are on the crystal's structure and ground state.", "Without spin–orbit coupling, the gap in r²SCAN+rVV10 of a compound of Pb, Bi or Po can be far wider than the real one, as it is in PbTe and Bi₂Te₃.", "With spin–orbit coupling a gap in r²SCAN+rVV10 is usually too narrow, so it needn't be nearer the real one than the gap without."], "caution": "Some of these results are doubtful; see the notes after them.", "values": {"refractive_index_at_long_wavelengths": 2.45, "electronic_permittivity": 6.01, "refractive_index_at_589_nm": 2.58, "refractive_index_at_589_nm_by_polarisation": {"along a": 2.66, "along b": 2.48, "along c": 2.59}, "birefringence_at_long_wavelengths": 0.15, "birefringence_at_589_nm": 0.178, "abbe_number": 15, "onset_of_direct_absorption_at_1_per_μm_eV": 3.4, "onset_above_band_gap_eV": 0.03, "onset_of_direct_absorption_at_10_per_μm_eV": 4.1, "direct_absorption_at_589_nm_per_μm": 0, "efficiency_of_an_ideal_solar_cell_0.5_μm_thick_by_direct_absorption_percent": 1.6}, "structure": {"cell": {"a": 3.779, "b": 7.599, "c": 7.126}, "sites": [["Bi", "2a", 0, 0.1112, 0], ["Bi", "2b", 0.5, 0.3586, 0.3828], ["O", "2a", 0, 0.2002, 0.2902], ["S", "2b", 0.5, 0.1066, 0.6351], ["F", "2a", 0, 0.4381, 0.5828], ["F", "2b", 0.5, 0.3099, 0.0311]], "relaxed_in": "r²SCAN+rVV10", "starting_structure": "a calculated one from the Alexandria database"}, "ground_state": {"method": "r²SCAN+rVV10", "program": "dft", "energy_above_hull_meV_per_atom": 64, "magnetic_order": "none"}, "notes_on_the_results": {"notes": ["Every transition is moved up by 0.57 eV, which makes the least direct gap 3.38 eV, as in HSE06. That is also its band gap, to within 0.02 eV.", "The transition across r²SCAN+rVV10's least direct gap, at the zone-boundary point k = (0, 0.5, 0), is weak: its Kane energy 2|p|²/m is 0.37 eV, as a mean over polarisations (0.00 along a, 0.00 along b and 1.1 along c). The first transition at that point whose mean Kane energy is 1 eV or more lies 0.81 eV higher.", "Some polarisation reaches 1 per μm at 3.38 eV, and at 3.57 eV all of them do, a spread of 0.18 eV. By axis, it is first reached at 3.57 eV along a, 3.39 eV along b and 3.38 eV along c.", "Up to 10 eV, the mean ε₂, smoothed by 0.1 eV, has a peak of 12 at 5.9 eV.", "Spin–orbit coupling, which is left out, narrows the least direct gap by 0.49 eV, and may move the onsets by as much. A solar cell's efficiency could be far from this one."]}, "run_times": {"this_property": ["HSE06 single point with band energies (12 atoms, 54 k-points, bands at 9 k-points): 37 s on 16 vCPUs (AMD EPYC).", "r²SCAN+rVV10 single point with independent-particle optics (12 atoms, 90 k-points, 45-point k-mesh for the optics, 98 bands, k·p interpolation between the k-points): 46 s on 4 vCPUs (AMD EPYC).", "r²SCAN+rVV10 single point with independent-particle optics (12 atoms, 90 k-points, 1 k-point for the optics, 21 empty bands): 32 s on 4 vCPUs (AMD EPYC).", "Together these used 15 vCPU-minutes."]}}